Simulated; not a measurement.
{"formula": "LiInMo3O8", "space_group": "P3m1", "property": "point defect", "of": {"defect": "Sn on In's site"}, "method": {"name": "HSE06 supercell at one k-point, with the atoms held where r²SCAN left them after a search in PBEsol, and corrected for its size", "program": "VASP 6.6.1, with our DFT code for the band gap and the permittivities, and pydefect 0.10.1 for the correction"}, "notes": ["Charges from +1 to −1 were calculated, in a supercell of 78 atoms whose images lie 9.9 Å apart. There, at one mean-value k-point, away from Γ, VASP relaxed ten defect structures with PBEsol, and then, with r²SCAN, the best at each charge that the defect held. A relaxation stops, often at its first step in the second functional, once it is predicted to gain under 4 meV more in the first or 8 meV in the second, and that gain is counted. One that runs out of steps may have up to 50 meV left. The size correction (after Kumagai and Oba) uses a static permittivity of 8.5 to 16.1 by axis.", "Only the nearest neighbours are listed, so longer bonds may be left out.", "In such a compound of Mo, HSE06's gap may be too wide as well as too narrow, and the levels' depths err with it.", "The remaining notes are on the crystal's structure and ground state.", "The gap in r²SCAN is typically 20 to 30% too narrow, by our tests."], "caution": "Some of these results are doubtful; see the notes after them.", "values": {"host_band_gap_eV": 2.68, "stable_charges": [1, 0], "further_charges_may_be_stable": true, "transition_levels": [{"charges": "+1/0", "above_valence_band_eV": 2.24, "below_conduction_band_eV": 0.44}]}, "structure": {"cell": {"a": 5.737, "c": 5.02}, "sites": [["Li", "1a", 0, 0, 0], ["In", "1b", "1/3", "2/3", 0.0331], ["Mo", "3d", 0.813, 0.187, 0.555], ["O", "1a", 0, 0, 0.3604], ["O", "1c", "2/3", "1/3", 0.8352], ["O", "3d", 0.1587, 0.8413, 0.7795], ["O", "3d", 0.5007, 0.4993, 0.3174]], "relaxed_in": "r²SCAN", "starting_structure": "a calculated one from the Materials Project"}, "ground_state": {"method": "r²SCAN", "program": "our DFT code", "energy_above_hull_meV_per_atom": 0, "magnetic_order": "none"}, "notes_on_the_results": {"notes": ["VASP then ran HSE06 on two of the defect's structures and on the perfect cell, with the atoms held. Those are the states that were stable in r²SCAN or might become so, and the hybrid hasn't tested any other charge. The valence-band top is the perfect cell's highest level, moved by r²SCAN's step from its k-point to the true top, and the gap of 2.7 eV is HSE06's by our DFT code.", "As the Fermi level rises through the gap, the defect's charge goes from +1 to 0. (+1/0) lies 2.24 eV above the valence-band top and 0.44 eV below the conduction-band bottom. No negative state was found to be stable in the gap (but no starting structure put a second electron into the first one's distortion).", "Counting from the valence-band top, the study from r²SCAN's energies, in the same gap, has (+1/0) at 2.10 eV. That study's energy at a charge of 0 isn't plain r²SCAN's, whose self-interaction tends to spread a carrier. The trapped electron's energy is taken from its orbital, as calculated in the same structure without that carrier. Not all of that study's levels are settled.", "At a charge of +1, it has 6 O at 2.08 to 2.13 Å, where In had 6 O at 2.15 to 2.19 Å. At a charge of 0, with one unpaired electron and 70% of the atoms' spin on two Mo, it has 6 O at 2.06 to 2.13 Å, where In had 6 O at 2.15 to 2.19 Å.", "With self-interaction taken out, the study in r²SCAN traps an electron 0.58 eV from the conduction-band bottom, at a charge of 0. Methods can differ by half an eV or more on such a carrier, even on one structure.", "At a charge of −1 the extra electrons spread widely from each of the search's usual starting structures that settled in PBEsol, whose conduction band lies too low. So four distorted starting structures were relaxed again at a k-point where that band lies 0.10 eV higher. None gave a settled structure with those electrons localised in the gap. A DX centre isn't ruled out."], "on_the_method": {"known_error": "Twenty donors' levels were 0.13 eV from measured ones on average, but the eight deeper than 0.1 eV were 0.3 off and the worst 1.2."}}, "run_times": {"this_property": ["Our DFT code, r²SCAN single point (13 atoms, 80 k-points): 7 s on 4 vCPUs (Intel Xeon).", "Our DFT code, HSE06 single point with band energies (13 atoms, 80 k-points, bands at 2 k-points): 38 s on 16 vCPUs (Intel Xeon).", "Our DFT code, r²SCAN single point with band energies (13 atoms, 150 k-points, bands at 4 k-points): 11 s on 4 vCPUs (Intel Xeon).", "Our DFT code, r²SCAN DFPT Γ-point phonons, permittivity and Born charges with their ground state (13 atoms, 150 k-points, further k-points of its own for the field's response): 49 s on 16 vCPUs (Intel Xeon).", "pydefect, finite-size charge corrections, 16 runs: 1 to 3 s each on 4 vCPUs (AMD EPYC), summing to 38 s.", "Its runs, timed or not, include those on the perfect crystal, and the semilocal search for the defect's structures."]}}